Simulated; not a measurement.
{"formula": "Rh2Si", "space_group": "Pnma", "property": "relaxed structure and ground state", "method": {"name": "r²SCAN", "program": "VASP 6.6.1", "in_general": "The crystal is relaxed with density functional theory in VASP, a plane-wave PAW code, using r²SCAN, a meta-GGA functional, with spin. DFT starts from a learned potential's guess (PET-MAD or PET-OMat) where that lies near the starting structure, and from the starting structure too where the guess goes far. A few collinear magnetic orders are tried wherever a moment survives, and the relaxation keeps the starting symmetry unless such an order lowers it. All this is at 0 K, for perfectly ordered crystals, without zero-point energy, spin–orbit coupling, a Hubbard U or long-range dispersion forces. VASP gives the energies, forces and stresses, and our own optimiser moves the atoms and the cell, with the stress corrected for the finite cutoff."}, "values": {"volume_Å3_per_atom": 13.15, "density_g_per_cm3": 9.85, "formation_energy_eV_per_atom": -0.744, "cohesive_energy_eV_per_atom": 5.91, "band_gap_eV": 0.0, "magnetic_order": "none"}, "structure": {"cell": {"a": 5.464, "b": 3.923, "c": 7.359}, "sites": [["Rh", "4c", 0.027, 0.25, 0.1958], ["Rh", "4c", 0.158, 0.25, 0.5699], ["Si", "4c", 0.2236, 0.25, 0.8935]], "relaxed_in": "r²SCAN", "starting_structure": "a calculated one from the Materials Project", "before_relaxation": {"space_group": "Pnma", "cell": {"a": 5.457, "b": 3.926, "c": 7.376}, "sites": [["Rh", "4c", 0.027, 0.25, 0.1964], ["Rh", "4c", 0.159, 0.25, 0.5699], ["Si", "4c", 0.2232, 0.25, 0.8937]]}}, "notes_on_the_results": {"notes": ["Relaxed Rh₂Si: space group Pnma, 12 atoms in the primitive cell, 13.15 Å³ per atom, 9.85 g/cm³", "Neighbours: Rh1 has 5 Si (1 at 2.47, 2 at 2.48 and 2 at 2.80 Å) and 8 Rh at 2.77 to 2.85 Å. Rh2 has 4 Si (1 at 2.39, 1 at 2.41 and 2 at 2.44 Å) and 8 Rh at 2.77 to 2.85 Å. Si has 9 Rh (7 at 2.39 to 2.48 and 2 at 2.80 Å). The shortest Si–Si distance is 3.45 Å.", "Formation energy: −0.744 eV per atom, from fcc Rh (space group Fm-3m) and Si (space group Fd-3m).", "Cohesive energy: 5.91 eV per atom, from free atoms. The elements' own are Rh 5.42, Si 4.67. These all leave out spin–orbit coupling, which usually lowers a free atom's energy more than a bound one's, and so would probably lower the crystal's cohesive energy by up to about 0.13 eV per atom.", "Magnetism: no moments. No lower state came from starting with parallel or opposed spins.", "Band gap (r²SCAN): none, so it is a metal. The density of states at the Fermi level, averaged over about 0.1 eV, is 0.76 per eV per atom."]}, "run_times": {"this_calculation": ["VASP, r²SCAN single point, 6 runs (12 atoms, light settings): from 2.7 min (36 k-points, spin-polarised) to 8.4 min (144 k-points, spin-polarised) on 4 vCPUs (AMD EPYC), summing to 35 min.", "VASP, r²SCAN single point, 3 runs (12 atoms): from 2.5 min (144 k-points, spin-polarised, light settings) to 3.1 min (280 k-points) on 16 vCPUs, summing to 8.6 min.", "The learned potential PET-OMat, finite-difference Hessian to precondition DFT's relaxation (12 atoms): 9 s on 4 vCPUs (Intel Xeon).", "VASP, r²SCAN relaxation (12 atoms, 120 k-points, 3 steps): 4.3 min on 16 vCPUs (AMD EPYC).", "VASP, r²SCAN single point with band energies (12 atoms, 280 k-points, bands at 148 k-points): 6.2 min on 16 vCPUs (AMD EPYC).", "Together these used 7.5 vCPU-hours."]}}